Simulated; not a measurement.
{"formula": "Ba2IrZn3Sn4", "space_group": "P-4m2", "property": "plasma frequency and Fermi velocity", "method": {"name": "r²SCAN", "program": "The DFT code and BoltzTraP2 26.3.1", "known_error": "In our tests on 28 metals, its plasma frequencies missed the measured ones by 13% in the median and were mostly too high, most of all in the magnets Fe and FeSn, at 1.7 and 2.6 times the measured."}, "notes": ["BoltzTraP2 interpolated the bands from 1350 irreducible k-points. The sums over the Fermi surface are at 300 K, without spin–orbit coupling. The plasma frequency is Drude's, unscreened. All electrons are taken to have one mean free path λ, which isn't calculated. Correlations that make electrons heavier are left out."], "values": {"plasma_frequency_eV": 4.42, "rms_fermi_velocity_1e5_m_per_s": 6.18, "resistivity_times_mean_free_path_1e-16_ohm_m2": 17.2, "lowest_plasma_frequency_eV": 2.41, "highest_plasma_frequency_eV": 5.14, "resistivity_times_mean_free_path_along_best_axis_1e-16_ohm_m2": 13.1, "resistivity_times_mean_free_path_along_worst_axis_1e-16_ohm_m2": 46.2}, "structure": {"cell": {"a": 4.75, "c": 11.1}, "sites": [["Ba", "2g", 0, 0.5, 0.2408], ["Ir", "1a", 0, 0, 0], ["Zn", "1b", 0.5, 0.5, 0], ["Zn", "2g", 0, 0.5, 0.6361], ["Sn", "1c", 0.5, 0.5, 0.5], ["Sn", "1d", 0, 0, 0.5], ["Sn", "2g", 0, 0.5, 0.8838]], "relaxed_in": "r²SCAN", "starting_structure": "a calculated one from the Alexandria database"}, "ground_state": {"method": "r²SCAN", "program": "dft", "energy_above_hull_meV_per_atom": 121, "magnetic_order": "none"}, "notes_on_the_results": {"notes": ["The plasma frequency is 5.14 eV in the ab plane and 2.41 along c, with a root mean square of 4.42. On their own k-mesh, these sums have 0.49 states per eV and atom at the Fermi level.", "The resistivity times λ is 13.1 × 10⁻¹⁶ Ω m² in the ab plane and 46.2 along c, with a harmonic mean of 17.2."]}, "run_times": {"this_property": ["r²SCAN single point with band energies (10 atoms, 196 k-points, bands at 40 k-points): 25 s on 4 vCPUs (AMD EPYC).", "r²SCAN single point with band energies, 8 runs (10 atoms, 196 k-points): from 13 s (bands at 216 k-points) to 58 s (bands at 1,350 k-points) on 16 vCPUs, summing to 4.5 min.", "BoltzTraP2, band interpolation and Boltzmann transport, 5 runs (10 atoms, 5 bands): from 3 s (40 irreducible k-points) to 16 s (1,350 irreducible k-points) on 4 vCPUs (AMD EPYC), summing to 34 s.", "Together these used 75 vCPU-minutes."]}}